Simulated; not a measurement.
{"title": "Si₂H₆(g) → Si₂H₅* + H*, at the two atoms of one dimer (bare Si and bare Ge) on Si(001)-2×1", "sort": "dissociative adsorption", "process": "epitaxy on Si from the vapour, or its doping, pretreatment or contamination", "equation": "Si₂H₆(g) → Si₂H₅* + H*", "surface": "Si(001)-2×1: rows of dimers, eight to a cell. It is clean. The site is the two atoms of one dimer (Si and Ge), which are bare. In the equation, * marks a group on the surface.", "molecules": ["disilane"], "series": [{"series": "dissociative adsorption, as the site's atoms change (reaction: Si₂H₆(g) → Si₂H₅* + H*; crystal: Si; face: (001)-2×1; cover of the other sites: none; site: the two atoms of one dimer)", "what_changes": "the site's atoms", "here": "at the two atoms of one dimer (bare Si and bare Ge)"}, {"series": "dissociative adsorption, as the reaction changes (crystal: Si; face: (001)-2×1; cover of the other sites: none; at the two atoms of one dimer (bare Si and bare Ge))", "what_changes": "the reaction", "here": "Si₂H₆(g) → Si₂H₅* + H*"}, {"series": "dissociative adsorption, as the crystal changes (reaction: Si₂H₆(g) → Si₂H₅* + H*; face: (001)-2×1; cover of the other sites: none; strain: that of growth on Si; at the two atoms of one dimer (bare Si and bare Ge))", "what_changes": "the crystal", "here": "Si"}, {"series": "dissociative adsorption, as the cover of the other sites changes (reaction: Si₂H₆(g) → Si₂H₅* + H*; crystal: Si; face: (001)-2×1; at the two atoms of one dimer (bare Si and bare Ge))", "what_changes": "the cover of the other sites", "here": "none"}, {"series": "dissociative adsorption, as the site changes (reaction: Si₂H₆(g) → Si₂H₅* + H*; crystal: Si; face: (001)-2×1; cover of the other sites: none; site's atoms: Si and Ge)", "what_changes": "the site", "here": "at the two atoms of one dimer (bare Si and bare Ge)"}], "method": {"slab": "The slab has 7 atomic layers, and was built at the bulk's r²SCAN+rVV10 lattice constants. Its lowest two layers are held, as is the underside's ending of H. The top's reconstruction and cover were chosen, and weren't tested against others. For this record DFT relaxed all but the 64 held atoms of the slab's 144 (GeSi₁₁₁H₃₂), in a periodic cell of 15.37 by 15.37 Å at 90° (2.36 nm²) that is 27.5 Å high.", "dft": "Plane-wave PAW DFT in our DFT code, with a cutoff of 510 eV (around which the plane waves fade out), the single k-point (0.25, 0.25), Gaussian smearing of 0.02 eV and a dipole correction. Each gas is one molecule in a box, at the same cutoff. Structures were converged on r²SCAN+rVV10's own forces, to 0.03 eV/Å unless a doubt says otherwise, by our optimiser, in which a learned potential only chooses the next point. Each energy is then a single point with a search for lower electronic states, magnetic ones included. The values in HSE06-D3(BJ), rev-vdW-DF2 and RPBE are such single points on r²SCAN+rVV10's structures, and not those methods' own minima or saddles. RPBE has no dispersion term, so can put a state that dispersion binds, as it does a large adsorbed molecule, far too high.", "search": "Paths were searched with the potential PET-MAD (PET-MAD-S 1.6, learned from r²SCAN without spin), with D3(BJ) added. From 2 choices of reacting atoms it relaxed 222 poses with the bonds half made, tried to climb from 39 of them to saddles, and drove the bonds from 36 other starts, and found 14 paths, repeats included. The choices were of these sorts: Si₂H₅ goes to the Si atom and H to the Ge atom; Si₂H₅ goes to the Ge atom and H to the Si atom. Some of those tries were on this slab with its other bare atoms of group IV capped by H, since the potential can let them catch the fragments. A saddle from there was only a first guess on the bare slab. 3 of the lowest paths were then tried in DFT. The record gives one that runs downhill from the gas if there is one, and otherwise the lowest, preferring those without side reactions. Each saddle has a negative curvature in DFT, and was followed down on both sides. A lower path, or another reaction altogether, may exist. Any barrier between the gas and the path's start wasn't searched for in DFT.", "zero_point_terms": "They are harmonic, from the vibrations of 14 atoms at and around the reacting bonds, with all the others held. Each is for r²SCAN+rVV10's own states, and needn't suit a method whose value is between others.", "warnings": "The optimiser's points go through the program's interface for dynamics, which can warn of a trajectory's energy whenever the search jumps to an unrelated structure. A real change of electronic state at a given structure shows against its single point, and is then listed as a doubt."}, "known_errors": ["This sort of step missed our check against measurements. Against 3 measured activation energies of hydrides' and HCl's sticking on Si(001) and Ge(001), with zero-point terms added and the lowest of our mechanisms for each, r²SCAN+rVV10 was off by 0.33 eV on average (98% of their mean size), and too low in each. On the same structures the error was 0.26 eV (77%) in HSE06-D3(BJ), 0.21 eV (62%) in rev-vdW-DF2, 0.19 eV (57%) in RPBE. An apparent activation energy of sticking is only a rough measure of the saddle's energy from the gas.", "In 94 random steps of this kind, a second search with two to four times the tries found a path more than 0.1 eV lower, or one with no barrier, in 6, where barriers averaged 1.0 eV. Six slower ones hadn't ended, and neither search can find a mechanism that wasn't among its routes.", "On our structures, mostly of non-metals, VASP's single points repeated 133 of r²SCAN+rVV10's barriers to 0.008 eV on average (1% of their mean size), and 159 reaction energies to 0.012 eV (1%). A finer k-mesh moved such values by under 0.01 eV on average (under 1%), and by 0.17 eV at most.", "Energies are electronic ones, extrapolated to no smearing, with no zero-point, thermal or entropy terms and no spin–orbit coupling. They hold for this slab and coverage, and the slab's size wasn't varied for this case."], "reacting_bonds": {"site_and_mechanism": "Si₂H₅ goes to the Ge atom and H to the Si atom", "bonds_to_form": ["Si146–Ge12", "H147–Si11"], "bonds_to_break": ["Si146–H147"]}, "outcome": "One saddle was found on the path.", "values": [{"quantity": "barrier", "definition": "The energy of the saddle less that of the adsorbed complex. The path itself starts 0.10 eV above the latter, and no barrier between those two was calculated.", "eV": {"r²SCAN+rVV10": 0.3, "HSE06-D3(BJ)": 0.4, "rev-vdW-DF2": 0.42, "RPBE": 0.34}, "agreement": "The slab's 3 methods with dispersion span 0.12 eV, or 40% of r²SCAN+rVV10's value.", "zero_point_term_to_add_eV": {"r²SCAN+rVV10": -0.03}}, {"quantity": "saddle's energy from the gas", "definition": "The energy of the saddle less that of the reactants apart. It's negative where the saddle lies below the gas's level.", "eV": {"r²SCAN+rVV10": -0.38, "HSE06-D3(BJ)": -0.48, "rev-vdW-DF2": -0.23, "RPBE": 0.45}, "agreement": "The slab's 3 methods with dispersion agree on the sign, and span 0.25 eV, or 66% of r²SCAN+rVV10's value. RPBE, without dispersion, has the opposite sign to r²SCAN+rVV10.", "zero_point_term_to_add_eV": {"r²SCAN+rVV10": 0.0}}, {"quantity": "reverse barrier", "definition": "The energy of the saddle less that of the path's end.", "eV": {"r²SCAN+rVV10": 1.85, "HSE06-D3(BJ)": 1.9, "rev-vdW-DF2": 1.7, "RPBE": 1.66}, "agreement": "The slab's 3 methods with dispersion span 0.20 eV, or 11% of r²SCAN+rVV10's value.", "zero_point_term_to_add_eV": {"r²SCAN+rVV10": -0.04}}, {"quantity": "largest rise", "definition": "Each method's own largest rise from one state to a later one, between the reactants and the products, among the states that it calculated. In r²SCAN+rVV10 it's from the adsorbed complex to the saddle.", "eV": {"r²SCAN+rVV10": 0.3, "HSE06-D3(BJ)": 0.4, "rev-vdW-DF2": 0.42, "RPBE": 0.45}, "agreement": "The slab's 3 methods with dispersion span 0.12 eV, or 40% of r²SCAN+rVV10's value.", "zero_point_term_to_add_eV": {"r²SCAN+rVV10": -0.03}}, {"quantity": "adsorption energy", "definition": "The energy of the adsorbed complex less that of the reactants apart. It's negative where the gas binds, before it reacts. Only places near the reacting sites were searched.", "eV": {"r²SCAN+rVV10": -0.69, "HSE06-D3(BJ)": -0.88, "rev-vdW-DF2": -0.65, "RPBE": 0.11}, "agreement": "The slab's 3 methods with dispersion agree on the sign, and span 0.23 eV, or 33% of r²SCAN+rVV10's value. RPBE, without dispersion, has the opposite sign to r²SCAN+rVV10.", "zero_point_term_to_add_eV": {"r²SCAN+rVV10": 0.03}}, {"quantity": "reaction energy", "definition": "The energy of the path's end less that of the reactants apart. It's negative where the step releases energy. The product is the minimum in which this path ends, and may not be the lowest.", "eV": {"r²SCAN+rVV10": -2.23, "HSE06-D3(BJ)": -2.38, "rev-vdW-DF2": -1.93, "RPBE": -1.21}, "agreement": "The slab's 3 methods with dispersion agree on the sign, and span 0.45 eV, or 20% of r²SCAN+rVV10's value. RPBE, without dispersion, has the same sign as r²SCAN+rVV10.", "zero_point_term_to_add_eV": {"r²SCAN+rVV10": 0.04}}], "rate_constants": {"about": "log₁₀ of rates in s⁻¹ over one saddle at one site, by harmonic transition-state theory. Each takes its method's energies, and r²SCAN+rVV10's quantum vibrations of the atoms that the zero-point terms cover, with those under 50 cm⁻¹ raised to that. The spread is that of the methods with dispersion. It isn't the whole error, since tunnelling, other paths, anharmonic motion and the other atoms' entropy are left out. None is given where a barrier is too low for the theory, or from a molecule that the method binds by under 3kT. They haven't been checked against measurements, and aren't rates of growth or etching.", "tables": [{"of": "From the gas over the saddle. It's for a free site and an ideal gas at 1 Torr, and holds while adsorbed molecules mostly desorb again. None is given where they would mostly fill the site.", "rates": [{"celsius": 400, "log10_per_second": {"r²SCAN+rVV10": 3.5, "HSE06-D3(BJ)": 4.3, "rev-vdW-DF2": 2.4, "RPBE": -2.7}, "spread_in_decades": 1.9}, {"celsius": 600, "log10_per_second": {"r²SCAN+rVV10": 3.0, "HSE06-D3(BJ)": 3.6, "rev-vdW-DF2": 2.1, "RPBE": -1.8}, "spread_in_decades": 1.5}, {"celsius": 800, "log10_per_second": {"r²SCAN+rVV10": 2.7, "HSE06-D3(BJ)": 3.2, "rev-vdW-DF2": 2.0, "RPBE": -1.2}, "spread_in_decades": 1.2}, {"celsius": 1000, "log10_per_second": {"r²SCAN+rVV10": 2.6, "HSE06-D3(BJ)": 3.0, "rev-vdW-DF2": 2.0, "RPBE": -0.7}, "spread_in_decades": 1.0}]}, {"of": "From the adsorbed complex over the saddle. The molecule can desorb instead, so this doesn't rank gases by how readily they react.", "rates": [{"celsius": 400, "log10_per_second": {"r²SCAN+rVV10": 9.6, "HSE06-D3(BJ)": 8.9, "rev-vdW-DF2": 8.8, "RPBE": null}, "spread_in_decades": 0.8}, {"celsius": 600, "log10_per_second": {"r²SCAN+rVV10": 10.1, "HSE06-D3(BJ)": 9.5, "rev-vdW-DF2": 9.4, "RPBE": null}, "spread_in_decades": 0.7}, {"celsius": 800, "log10_per_second": {"r²SCAN+rVV10": 10.4, "HSE06-D3(BJ)": 9.9, "rev-vdW-DF2": 9.8, "RPBE": null}, "spread_in_decades": 0.6}, {"celsius": 1000, "log10_per_second": {"r²SCAN+rVV10": 10.6, "HSE06-D3(BJ)": 10.2, "rev-vdW-DF2": 10.1, "RPBE": null}, "spread_in_decades": 0.5}]}, {"of": "Backwards from the path's end over the saddle.", "rates": [{"celsius": 400, "log10_per_second": {"r²SCAN+rVV10": -0.7, "HSE06-D3(BJ)": -1.1, "rev-vdW-DF2": 0.4, "RPBE": 0.7}, "spread_in_decades": 1.5}, {"celsius": 600, "log10_per_second": {"r²SCAN+rVV10": 2.4, "HSE06-D3(BJ)": 2.1, "rev-vdW-DF2": 3.2, "RPBE": 3.5}, "spread_in_decades": 1.1}, {"celsius": 800, "log10_per_second": {"r²SCAN+rVV10": 4.4, "HSE06-D3(BJ)": 4.1, "rev-vdW-DF2": 5.0, "RPBE": 5.3}, "spread_in_decades": 0.9}, {"celsius": 1000, "log10_per_second": {"r²SCAN+rVV10": 5.7, "HSE06-D3(BJ)": 5.5, "rev-vdW-DF2": 6.3, "RPBE": 6.5}, "spread_in_decades": 0.8}]}]}, "notes": ["HSE06-D3(BJ)'s values are less sure, since the program warned of the surface before the step, the saddle, the path's end and the adsorbed complex (dispersion reference change)."], "states": {"about": "All of these are r²SCAN+rVV10's, unless a key names another method. An atom's number is its place in the cell, and a bonded neighbour is any atom within about 1.3 times the sum of the covalent radii, which at a saddle can be a mere contact. Energies count from the surface before the step, with any arriving gas far away. An imaginary wavenumber is from DFT's curvature along a direction that the optimiser's model gave, so its size is a lower limit. Stiff vibrations are the harmonic ones above 1300 cm⁻¹, of the atoms around the reacting bonds alone. Bader's charges are left out where their basins were doubtful, and on a slab with covalent bonds between like atoms, where their signs can mislead. Löwdin's are on another scale, and are too positive by the electrons that their orbitals miss, as their mean shows. A slab's gap and edges are those of the whole thin slab at its k-points, surface states and underside included, so they aren't the material's own. Those points omit Γ, so they can overstate even the slab's gap, and serve only to compare states. Where a molecule has no bound empty level, its LUMO is a state of its box. The dipole is the whole cell's, and is positive where its positive end is on top.", "in_order": [{"state": "the surface before the step", "is": "a minimum", "bonded_neighbours_Å": {"Si11": "Si23 2.33, Si27 2.33, Ge12 2.45", "Ge12": "Si11 2.45, Si24 2.47, Si28 2.47"}, "loewdin_charges_e": {"Si11": 0.27, "Ge12": -0.16, "mean of all atoms": 0.04}, "gap_eV": {"r²SCAN+rVV10": 0.59, "HSE06-D3(BJ)": 0.97}, "band_edges_from_the_vacuum_eV": {"r²SCAN+rVV10": {"highest_filled": -5.33, "lowest_empty": -4.74}, "HSE06-D3(BJ)": {"highest_filled": -5.49, "lowest_empty": -4.53}}, "dipole_e_Å": -0.3}, {"state": "the arriving gas", "is": "a molecule of Si₂H₆", "lengths_Å": {"Si146–H147": 1.48}, "stiff_vibrations_per_cm": [2209, 2214, 2215, 2216, 2224, 2225], "bonded_neighbours_Å": {"Si146": "H149 1.48, H148 1.48, H147 1.48, Si145 2.34", "H147": "Si146 1.48"}, "loewdin_charges_e": {"Si146": 0.4, "H147": -0.07, "mean of all atoms": 0.05}, "homo_lumo_gap_eV": {"r²SCAN+rVV10": 7.19, "HSE06-D3(BJ)": 7.45}}, {"state": "the adsorbed complex", "is": "a minimum off the path, the lowest that was found with the gas whole, which may lie at another site", "energy_eV": -0.69, "lengths_Å": {"Si146–H147": 1.57, "H147–Si11": 1.77, "Si146–Si11": 3.09}, "stiff_vibrations_per_cm": [1807, 2211, 2219, 2227, 2229, 2253], "bonded_neighbours_Å": {"Si11": "H147 1.77, Si27 2.35, Si23 2.35, Ge12 2.49", "Si146": "H148 1.48, H149 1.48, H147 1.57, Si145 2.34", "H147": "Si146 1.57, Si11 1.77"}, "loewdin_charges_e": {"Si11": 0.25, "Si146": 0.5, "H147": -0.08, "mean of all atoms": 0.04}, "gap_eV": {"r²SCAN+rVV10": 0.62, "HSE06-D3(BJ)": 1.0}, "dipole_e_Å": 0.07}, {"state": "the path's start", "is": "a minimum", "energy_eV": -0.59, "lengths_Å": {"Si146–Ge12": 3.55, "H147–Si11": 1.75, "Si146–H147": 1.57}}, {"state": "the saddle", "is": "a saddle", "energy_eV": -0.38, "lengths_Å": {"Si146–Ge12": 2.86, "H147–Si11": 1.59, "Si146–H147": 1.76}, "angles_deg": {"H147–Si146–Ge12": 82, "Si146–H147–Si11": 112}, "imaginary_wavenumber_per_cm": 134, "stiff_vibrations_per_cm": [1741, 1753, 2151, 2191, 2222, 2229], "bonded_neighbours_Å": {"Si11": "H147 1.59, Si23 2.34, Si27 2.38, Si146 2.78, Ge12 2.48", "Ge12": "Si24 2.42, Si28 2.45, Si11 2.48, Si146 2.86", "Si146": "H149 1.48, H148 1.49, H147 1.76, Si145 2.35, Si11 2.78, Ge12 2.86", "H147": "Si11 1.59, Si146 1.76"}, "loewdin_charges_e": {"Si11": 0.2, "Ge12": -0.25, "Si146": 0.47, "H147": -0.03, "mean of all atoms": 0.04}, "gap_eV": {"r²SCAN+rVV10": 0.64, "HSE06-D3(BJ)": 1.02}, "dipole_e_Å": 0.05, "other_bonds_since_the_reactants": "Si8–H151 formed"}, {"state": "the path's end", "is": "a minimum", "energy_eV": -2.23, "lengths_Å": {"Si146–Ge12": 2.38, "H147–Si11": 1.49, "Si146–H147": 3.99}, "stiff_vibrations_per_cm": [1797, 2156, 2183, 2190, 2212, 2220], "bonded_neighbours_Å": {"Si11": "H147 1.49, Si23 2.36, Si27 2.36, Ge12 2.45", "Ge12": "Si146 2.38, Si24 2.40, Si28 2.41, Si11 2.45", "Si146": "H148 1.48, H149 1.49, Si145 2.35, Ge12 2.38", "H147": "Si11 1.49"}, "loewdin_charges_e": {"Si11": 0.19, "Ge12": -0.08, "Si146": 0.3, "H147": -0.04, "mean of all atoms": 0.04}, "gap_eV": {"r²SCAN+rVV10": 0.63, "HSE06-D3(BJ)": 1.01}, "dipole_e_Å": 0.03, "other_bonds_since_the_reactants": "Si8–H151 formed"}]}, "structures": {"about": "Positions in Å of the reacting groups and the atoms that hold them, with the vacuum along +z. The slab is periodic in its plane, so two bonded atoms may be printed a cell apart. The minima and saddles are r²SCAN+rVV10's.", "the path's start": "Si8 10.53 3.85 14.52; Si11 8.56 7.67 14.70; Ge12 10.95 7.70 15.38; Si23 7.80 5.66 13.76; Si24 11.43 5.87 13.80; Si27 7.80 9.70 13.80; Si28 11.42 9.52 13.79; Si145 9.67 5.98 18.38; Si146 8.23 7.69 17.65; H147 7.68 7.43 16.20; H148 6.92 7.72 18.36; H149 8.81 9.04 17.62; H150 8.85 4.93 19.04; H151 10.48 5.39 17.30; H152 10.55 6.63 19.39", "the saddle": "Si8 10.57 3.88 14.65; Si11 8.50 7.63 14.74; Ge12 10.93 7.60 15.23; Si23 7.80 5.65 13.71; Si24 11.39 5.82 13.66; Si27 7.81 9.71 13.81; Si28 11.43 9.54 13.81; Si145 10.70 5.11 17.60; Si146 9.14 6.85 17.33; H147 7.95 7.52 16.23; H148 7.88 6.37 17.97; H149 9.58 8.08 18.03; H150 10.15 3.95 18.33; H151 11.25 4.47 16.30; H152 11.92 5.66 18.26", "the path's end": "Si8 10.54 3.84 14.70; Si11 8.30 7.66 14.96; Ge12 10.75 7.65 15.02; Si23 7.80 5.69 13.78; Si24 11.39 5.77 13.67; Si27 7.81 9.66 13.80; Si28 11.43 9.59 13.77; Si145 12.25 4.88 17.12; Si146 11.70 7.16 17.14; H147 7.82 7.65 16.37; H148 10.80 7.46 18.29; H149 13.00 7.85 17.35; H150 12.31 4.19 18.44; H151 11.14 4.04 16.40; H152 13.47 4.60 16.33"}, "run_times": ["relaxations with the learned potential PET-MAD and D3(BJ) (144 atoms): 45 s on 8 vCPUs (Intel Xeon).", "r²SCAN+rVV10 relaxation in our DFT code, with the learned potential PET-MAD choosing the steps, 5 runs (144 to 152 atoms): 59 to 135 s each on 16 vCPUs (AMD EPYC).", "r²SCAN+rVV10 single point in our DFT code, with a search for lower electronic states, 8 runs (144 to 152 atoms): 119 to 256 s each on 16 vCPUs (AMD EPYC).", "search for the step's paths with the learned potential PET-MAD and D3(BJ), 2 runs (152 to 166 atoms): 3,006 to 6,077 s each on 16 vCPUs (AMD EPYC, Intel Xeon).", "r²SCAN+rVV10 relaxation of a molecule in our DFT code, with the learned potential PET-MAD choosing the steps (8 atoms): 16 s on 8 vCPUs (AMD EPYC).", "r²SCAN+rVV10 single point of a molecule in our DFT code, with a search for lower electronic states (8 atoms): 25 s on 8 vCPUs (AMD EPYC).", "r²SCAN+rVV10 search for saddles and their ends in our DFT code, with the learned potential PET-MAD choosing the steps (152 atoms): 1,222 s on 16 vCPUs (AMD EPYC).", "rev-vdW-DF2 single point of a molecule in our DFT code, with a search for lower electronic states (8 atoms): 11 s on 8 vCPUs (AMD EPYC).", "RPBE single point of a molecule in our DFT code, with a search for lower electronic states (8 atoms): 6 s on 8 vCPUs (AMD EPYC).", "HSE06-D3(BJ) single point of a molecule in our DFT code, with a search for lower electronic states (8 atoms): 13 s on 8 vCPUs (AMD EPYC).", "rev-vdW-DF2 single point in our DFT code, with a search for lower electronic states (144 atoms): 59 s on 16 vCPUs (AMD EPYC).", "RPBE single point in our DFT code, with a search for lower electronic states (144 atoms): 53 s on 16 vCPUs (AMD EPYC).", "HSE06-D3(BJ) single point in our DFT code, with a search for lower electronic states (144 atoms): 22 s on one H200.", "rev-vdW-DF2 single points on 3 structures in our DFT code, with a search for lower electronic states (152 atoms): 217 s on 16 vCPUs (AMD EPYC).", "RPBE single points on 3 structures in our DFT code, with a search for lower electronic states (152 atoms): 228 s on 16 vCPUs (AMD EPYC).", "HSE06-D3(BJ) single points on 3 structures in our DFT code, with a search for lower electronic states (152 atoms): 73 s on one H200.", "r²SCAN+rVV10 force constants by finite differences in our DFT code, 4 runs (144 to 152 atoms): 346 to 1,323 s each on 16 vCPUs (AMD EPYC).", "r²SCAN+rVV10 force constants by finite differences in our DFT code (8 atoms): 80 s on 8 vCPUs (AMD EPYC)."]}